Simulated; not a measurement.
{"formula": "NiSe2Cl", "space_group": "C2/m", "property": "band gap", "method": {"name": "HSE06, without phonons or spin–orbit coupling", "program": "dft", "known_error": "In our tests HSE06 closed several narrow gaps, of up to 0.3 eV, and an optical one of 0.75 eV. A zero can also be false where the real crystal has a lower symmetry."}, "notes": ["The calculation keeps the crystal's symmetry, so it could miss a gap that needs orbitals or charges to order, or atoms to pair."], "values": {"band_gap_eV": 0.0}, "structure": {"cell": {"a": 12.326, "b": 3.556, "c": 8.727, "beta": 123.48}, "sites": [["Ni", "4i", 0.1195, 0, 0.3155], ["Se", "4i", 0.3459, 0, 0.4827], ["Se", "4i", 0.3895, 0, 0.88], ["Cl", "4i", 0.0925, 0, 0.7888]], "relaxed_in": "r²SCAN+rVV10", "starting_structure": "a calculated one from the Open Quantum Materials Database"}, "ground_state": {"method": "r²SCAN+rVV10", "program": "dft", "energy_above_hull_meV_per_atom": 99, "band_gap_eV": 0.0, "magnetic_order": "none"}, "notes_on_the_results": {"notes": ["The valence and conduction bands overlap, by at least 0.08 eV."]}, "run_times": {"this_property": ["HSE06 single point with band energies (8 atoms, 108 k-points, bands at 7 k-points): 28 s on 16 vCPUs (Intel Xeon).", "HSE06 single point (8 atoms, 108 k-points): 14 s on 16 vCPUs (AMD EPYC).", "Together these used 11 vCPU-minutes."]}}